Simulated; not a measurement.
{"material": "amorphous Hf₅₀W₂₇La₂₃ oxide", "nominal_atomic_percent": {"Hf": 15.85, "La": 7.29, "O": 68.3, "W": 8.56}, "how_its_cells_were_made": "The learned potential PET-MAD-S 1.6 cooled 6 melts of about 101 atoms (starting temperature 4200 to 4500 K) at 93 to 99 K/ps, with its pressure corrected to DFT's, to 45% of their starting temperature, and then to 300 K in a few ps. VASP, in r²SCAN+rVV10 without spin, then relaxed each glass's atoms and volume at 0 K. Springs kept the hot anions from pairing. So fast a quench leaves more disorder than a real glass has, and the composition may really crystallise or unmix.", "cell": "Number 3 of 6. One cell's values scatter about the glass's.", "atoms_in_the_cell": {"Hf": 16, "La": 8, "O": 68, "W": 8}, "structure": {"method": "A learned potential's quench, last relaxed in r²SCAN+rVV10 by our DFT code.", "cubic_cell_side_angstrom": 11.368, "positions_angstrom": {"Hf": [[8.06, 4.95, 9.4], [3.1, 1.6, 4.86], [2.64, 8.32, 9.4], [8.93, 0.98, 2.11], [4.97, 1.68, 2.06], [9.31, 1.27, 9.42], [8.13, 0.95, 5.8], [4.1, 0.65, 10.64], [4.73, 9.2, 1.15], [7.17, 2.72, 0.14], [4.83, 10.09, 7.03], [4.91, 5.5, 8.47], [11.05, 11.21, 5.43], [6.02, 8.16, 9.98], [1.67, 9.97, 2.74], [5.09, 5.27, 0.67]], "La": [[1.95, 0.26, 7.89], [8.27, 9.33, 7.53], [3.84, 4.75, 4.53], [9.93, 8.38, 3.32], [5.54, 1.88, 7.75], [1.61, 6.44, 1.3], [1.34, 2.16, 1.49], [0.24, 3.28, 5.72]], "O": [[6.74, 6.5, 9.04], [0.63, 9.99, 6.65], [3.61, 2.39, 9.19], [10.95, 1.33, 11.17], [7.67, 5.21, 4.71], [10.61, 1.99, 2.61], [6.43, 4.04, 8.36], [4.34, 4.83, 10.3], [5.18, 8.58, 5.64], [2.6, 6.79, 5.7], [10.35, 9.94, 10.93], [8.44, 10.77, 9.37], [2.37, 9.31, 4.62], [1.61, 3.97, 10.74], [4.56, 11.19, 1.11], [11.36, 5.23, 7.0], [4.32, 11.3, 8.68], [0.13, 7.83, 5.21], [8.67, 3.12, 10.03], [8.61, 4.9, 7.3], [8.23, 0.69, 3.86], [6.15, 9.25, 8.33], [0.49, 8.24, 2.32], [1.08, 2.85, 8.18], [4.63, 2.45, 3.8], [9.6, 7.47, 7.16], [5.93, 9.22, 2.87], [3.83, 2.97, 6.26], [6.9, 1.34, 1.72], [2.05, 0.76, 10.34], [9.21, 10.52, 5.89], [1.36, 9.86, 9.62], [5.56, 5.45, 6.4], [4.07, 9.32, 10.56], [4.38, 7.34, 8.94], [5.68, 3.49, 1.38], [3.57, 5.36, 1.97], [2.01, 3.31, 4.16], [0.28, 4.36, 1.78], [7.82, 8.05, 4.68], [8.22, 8.4, 10.3], [3.06, 8.7, 1.97], [10.05, 4.2, 4.21], [1.91, 7.06, 10.63], [6.98, 2.8, 5.81], [6.54, 11.16, 6.5], [5.86, 1.67, 10.37], [3.85, 0.21, 6.11], [1.08, 10.88, 1.03], [8.47, 0.77, 11.31], [2.87, 5.07, 8.16], [2.58, 0.49, 3.14], [9.53, 5.95, 2.21], [6.55, 9.86, 11.35], [2.97, 9.12, 7.37], [8.68, 3.21, 1.61], [0.96, 7.57, 8.05], [11.04, 0.36, 8.88], [5.47, 7.32, 0.46], [1.27, 1.13, 5.75], [11.2, 10.44, 3.64], [8.2, 1.51, 7.83], [3.56, 2.09, 0.7], [5.52, 6.5, 3.64], [7.05, 4.81, 11.13], [10.06, 1.6, 5.81], [10.01, 5.89, 9.49], [8.83, 10.19, 1.59]], "W": [[1.7, 8.32, 5.95], [8.37, 10.06, 11.13], [9.97, 4.24, 2.45], [7.19, 4.56, 6.22], [6.11, 8.05, 4.21], [10.83, 6.53, 8.0], [2.33, 3.65, 9.17], [0.4, 11.1, 10.68]]}}, "density": {"method": "The volume that VASP's r²SCAN+rVV10 gave after the learned potential's quench.", "known_error": "It was 4% from the measured density (root mean square) in 45 oxide glasses and dense films.", "g_per_cm3": 7.38}, "thermal_conductivity": {"method": "Calculated by the harmonic theory of Allen and Feldman, in r²SCAN+rVV10 without spin, by our plane-wave PAW DFT code. That relaxed the cell's atoms again at its volume, to 0.003 eV/Å, and found its force constants by perturbation theory, at 500 eV and Γ. They were interpolated to 4×4×4 wavevectors, with the long-ranged forces of the Born charges. A mode's diffusivity sums its couplings to the others by the heat flux, and we gave that sum's delta function a Gaussian's standard deviation of 0.99 meV, which is four spacings of the lower half of the modes. The modes have Bose–Einstein statistics, and the structure is frozen at every temperature. Anharmonicity, the long free paths of sound waves, any electrons' heat and a film's interfaces are left out.", "known_error": "It usually reads low, and it failed its check on films. For about 55 bulk oxide glasses at room temperature, it gave a median 0.8 of the measured value, and 0.65 to 1.1 for eight in ten. About a quarter of those were measured as diffusivities, which we multiplied by our own heat capacities. For 19 oxide and nitride films the median was 0.8 too, but that range was 0.5 to 1.6, and it predicted the changes between one laboratory's films no better than assuming none. In–Zn and In–Ga–Zn oxides read 0.45 to 0.75, and no oxide of Hf or Zr could be checked. Other temperatures are nearly unchecked, and the cold values can be much lower still, as Si₃N₄'s was at 100 K.", "cautions": ["Some of these results are doubtful; see the notes after them."], "at_300_k_w_per_m_k": 0.62, "along_x_y_and_z_at_300_k_w_per_m_k": [0.644, 0.599, 0.616], "by_temperature_w_per_m_k": {"100 K": 0.336, "150 K": 0.443, "200 K": 0.521, "250 K": 0.578, "300 K": 0.62, "400 K": 0.674, "500 K": 0.705, "600 K": 0.725}, "notes_on_the_results": {"cautions": ["In this cell, some interpolated modes away from Γ are imaginary, and are left out."]}}, "dielectric_response": {"method": "Perturbation theory in r²SCAN+rVV10 by our DFT code, on a shifted 2×2×2 mesh, with the ions' part from the harmonic modes at Γ. One soft mode can dominate that part in a cell.", "known_error": "These weren't themselves checked against measurements. In 356 oxide cells both constants were a median 2% above those of a method in VASP, whose static constant erred by about 25% against measured oxides. That one was 1.6 to 1.8 times too high for five of nine films with much La or Zr, and only 0.4 to 0.6 of the four highest measured constants, those of Nb₂O₅, SrTa₂O₆, LaLuO₃ and a bismuth borate.", "electronic_dielectric_constant": 3.97, "static_dielectric_constant": 20.5, "mean_born_charges_e": {"Hf": 5.06, "La": 4.3, "O": -2.31, "W": 5.25}}, "run_times": ["r²SCAN+rVV10 relaxation, perturbation theory with a field and Allen–Feldman sums in our DFT code (100 atoms): 799 s on 16 vCPUs (AMD EPYC)."]}